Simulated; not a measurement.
{"formula": "Ca4IrBi", "space_group": "C2/c", "property": "band gap", "method": {"name": "HSE06, without phonons or spin–orbit coupling", "program": "dft", "known_error": "In our tests HSE06 closed several narrow gaps, of up to 0.3 eV, and an optical one of 0.75 eV. A zero can also be false where the real crystal has a lower symmetry."}, "caution": "Some of these results are doubtful; see the notes after them.", "values": {"band_gap_eV": 0.0}, "structure": {"cell": {"a": 9.386, "b": 14.015, "c": 6.319, "beta": 117.31}, "sites": [["Ca", "8f", 0.1122, 0.1655, 0.0735], ["Ca", "8f", 0.2237, 0.4386, 0.317], ["Ir", "4e", 0, 0.0009, 0.25], ["Bi", "4e", 0, 0.6348, 0.25]], "relaxed_in": "r²SCAN", "starting_structure": "a calculated one from the Alexandria database"}, "ground_state": {"method": "r²SCAN", "program": "dft", "energy_above_hull_meV_per_atom": 36, "band_gap_eV": 0.0, "band_gap_with_spin_orbit_eV": 0.0, "magnetic_order": "ferromagnetic", "kind_of_order_is_decided_in_this_method": false}, "notes_on_the_results": {"notes": ["HSE06 loses the moments that r²SCAN has, so its result is for a state without any.", "The remaining notes are on the crystal's structure and ground state.", "The magnetic order is undecided, since a rougher run with opposed spins, which are slight within the atomic spheres, ended near or below parallel spins and wasn't followed up. DFT often gives a metal weak moments that the real one lacks, so this one's may not be real."]}, "run_times": {"this_property": ["HSE06 single point with band energies (12 atoms, 54 k-points, bands at 13 k-points, spin-polarised): 73 s on 32 vCPUs (AMD EPYC)."]}}